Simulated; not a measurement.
{"formula": "Cs2BaU2O7", "space_group": "I4/mmm", "property": "Bader charges", "method": {"name": "r²SCAN+U (U = 1 eV on uranium), with Bader's analysis of the density", "program": "our DFT code", "known_error": "In our tests on over 100 crystals, our DFT code's and VASP's mean charges of an element differed by 0.01 e in the median, and by about 0.3 e at most, in perchlorates, where our DFT code's match a calculation with all the electrons."}, "notes": ["Sites are numbered by element in the order of the structure's list, and are given only where an element's atoms differ by 0.05 e or more.", "A Bader charge is not an oxidation state: in a salt it's usually smaller, and in an alloy it also counts how the atoms share the space.", "Our own script averages the atoms' charges, and gives any maximum of the density on a bond between two like atoms of a non-metal or metalloid to those atoms.", "The values leave out spin–orbit coupling.", "The remaining notes are on the crystal's structure and ground state.", "The ground state's moments on uranium are the spins alone, without the orbital moments that spin–orbit coupling brings. The real moments on uranium, and their order, may be quite different, or they may vanish.", "In our tests on UO₂, CeO₂ and CeF₃, the gap in r²SCAN+U was about 1 to 3 eV too narrow (against the measured gaps in Chen and Kaltsoyannis, J. Phys. Chem. C 126, 11426, 2022; Lukens et al., Chemical Science, 2023; and Itoh et al., Journal of Luminescence, 2009).", "With spin–orbit coupling a gap in r²SCAN+U is usually too narrow, so it needn't be nearer the real one than the gap without.", "r²SCAN+U can choose the wrong magnetic order, or give one to a crystal that really has none."], "values": {"mean_charges_e": {"Cs": 0.84, "Ba": 1.6, "U": 2.79, "O": -1.27}, "charges_of_unlike_sites_e": {"O1": -1.25, "O2": -1.23, "O3": -1.29}, "mean_basin_volumes_Å3": {"Cs": 34.6, "Ba": 23.4, "U": 15.3, "O": 15.4}}, "structure": {"cell": {"a": 4.405, "c": 23.786}, "sites": [["Cs", "4e", 0, 0, 0.1928], ["Ba", "2a", 0, 0, 0], ["U", "4e", 0, 0, 0.4082], ["O", "2b", 0, 0, 0.5], ["O", "4e", 0, 0, 0.3249], ["O", "8g", 0, 0.5, 0.0829]], "relaxed_in": "r²SCAN+U (U = 1 eV on uranium)", "starting_structure": "a calculated one from the Alexandria database"}, "ground_state": {"method": "r²SCAN+U", "program": "our DFT code", "energy_above_hull_meV_per_atom": 0, "magnetic_order": "antiferromagnetic"}, "run_times": {"this_property": ["Our DFT code, r²SCAN+U single point with Bader charges (24 atoms, 100 k-points, spin-polarised): 45 s on 16 vCPUs (AMD EPYC)."]}}